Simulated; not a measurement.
{"formula": "CsKGeSe2S", "space_group": "C2/m", "property": "Bader charges", "method": {"name": "r²SCAN+rVV10, with Bader's analysis of the density", "program": "our DFT code", "known_error": "In our tests on over 100 crystals, our DFT code's and VASP's mean charges of an element differed by 0.01 e in the median, and by about 0.3 e at most, in perchlorates, where our DFT code's match a calculation with all the electrons."}, "notes": ["Sites are numbered by element in the order of the structure's list, and are given only where an element's atoms differ by 0.05 e or more.", "A Bader charge is not an oxidation state: in a salt it's usually smaller, and in an alloy it also counts how the atoms share the space.", "Our own script averages the atoms' charges, and gives any maximum of the density on a bond between two like atoms of a non-metal or metalloid to those atoms.", "The remaining notes are on the crystal's structure and ground state.", "The gap in r²SCAN+rVV10 is typically 20 to 30% too narrow, by our tests."], "structure": {"cell": {"a": 13.666, "b": 7.073, "c": 9.981, "beta": 126.34}, "sites": [["Cs", "4i", 0.1988, 0, 0.8297], ["K", "4i", 0.4205, 0, 0.6305], ["Ge", "4i", 0.1287, 0, 0.1945], ["Se", "4g", 0, 0.2513, 0], ["Se", "4i", 0.1234, 0, 0.4199], ["S", "4i", 0.3063, 0, 0.246]], "relaxed_in": "r²SCAN+rVV10", "starting_structure": "a calculated one from the Open Quantum Materials Database"}, "values": {"mean_charges_e": {"Cs": 0.81, "K": 0.83, "Ge": 1.15, "Se": -0.86, "S": -1.06}, "charges_of_unlike_sites_e": {"Se1": -0.8, "Se2": -0.92}, "mean_basin_volumes_Å3": {"Cs": 38.4, "K": 22.7, "Ge": 15.2, "Se": 40.2, "S": 37.5}}, "ground_state": {"method": "r²SCAN+rVV10", "program": "our DFT code", "energy_above_hull_meV_per_atom": 2, "magnetic_order": "none"}, "run_times": {"this_property": ["Our DFT code, r²SCAN+rVV10 single point with Bader charges (12 atoms, 108 k-points): 10 s on 16 vCPUs (AMD EPYC)."]}}